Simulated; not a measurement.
{"formula": "YNpAs2", "space_group": "P4/mmm", "property": "orbital make-up of the electronic states", "method": {"name": "r²SCAN, with Löwdin's projections of the states", "program": "our DFT code", "known_error": "In our tests on 61 crystals, our DFT code and VASP agreed within 0.05 eV on a centre and 1 point on a share nine times in ten, but another choice of orbitals often changes a share by 10 to 60% of itself, and typically moves a centre by 0.1 eV, or by 0.3 for an early metal's d and 0.7 for a metal's p."}, "notes": ["Our DFT code projects the states on free atoms' orbitals, made orthogonal by Löwdin's method, and our own script averages over energy, so counts and shares are approximate.", "A shell's centre is the mean energy of the middle 80% of its filled states, over all its element's atoms, and its marks are the means around their 10% and 90% points. Its count includes its share of the bonds, so a formally empty shell has one too.", "Energies are from the Fermi level, and states are counted down to −12 eV, or −17 for Y 4d, Np 6d, As 4s and As 4p. A shell may have gaps between its marks, so its centre is a mean and needn't be a level. Weight in a distant band can pull a mark far out, and the centre too.", "In reality the 5f states of Np are much changed by spin–orbit coupling and by correlation, which are left out, so their figures are only a rough guide.", "Densities of states are of both spins, and are converged to about 5%, except beside narrow peaks and in dips. Those at the Fermi level are averaged over about 0.1 eV, so beside a steep edge they take in its tail.", "The rest of the states lies in shells that aren't named, such as most elements' outer s, or in no orbital, as between the atoms. Most metals' empty p shells aren't projected on, so their neighbours' counts and shares take in part of that weight.", "The d shells of Y and Np are wide enough to take in part of the neighbours' states, so their weight in the filled states and at the Fermi level can be too high.", "The remaining notes are on the crystal's structure and ground state.", "A partly filled 5f shell has several states in r²SCAN, and a calculation can end in one that is up to 0.1 eV per atom above the lowest, with another gap and another ranking of the magnetic orders. In our tests, r²SCAN's volumes for metals with moments on uranium, plutonium or americium ran from 6% too small to 15% too large.", "The ground state's moments on neptunium are the spins alone, without the orbital moments that spin–orbit coupling brings. The real moments on neptunium, and their order, may be quite different, and in many such metals they vanish.", "DFT can miss strong correlation in the 5f bands of neptunium, so the real states at the Fermi level may be quite different.", "r²SCAN can give a metal moments that are too large, or that the real one lacks, and can choose the wrong order."], "caution": "The crystal's structure or ground state is in some doubt; see the notes after the results.", "structure": {"cell": {"a": 4.167, "c": 5.888}, "sites": [["Y", "1a", 0, 0, 0], ["Np", "1d", 0.5, 0.5, 0.5], ["As", "1b", 0, 0, 0.5], ["As", "1c", 0.5, 0.5, 0]], "relaxed_in": "r²SCAN", "starting_structure": "a calculated one, made by putting other elements into a structure from the Materials Project or the Crystallography Open Database and relaxing it with the learned potential PET-OMat"}, "values": {"filled_shells": {"Y 4d": {"electrons_per_atom": 1.9, "centre_eV": null, "lower_mark_eV": null, "upper_mark_eV": -0.9}, "Np 6d": {"electrons_per_atom": 2.3, "centre_eV": null, "lower_mark_eV": null, "upper_mark_eV": -1.0}, "Np 5f": {"electrons_per_atom": 4.1, "centre_eV": -0.75, "lower_mark_eV": -1.9, "upper_mark_eV": -0.4}, "As 4s": {"electrons_per_atom": 1.5, "centre_eV": -10.4, "lower_mark_eV": -10.8, "upper_mark_eV": -9.7}, "As 4p": {"electrons_per_atom": 3.8, "centre_eV": -2.42, "lower_mark_eV": -3.7, "upper_mark_eV": -1.4}}, "states_at_the_fermi_level_per_eV_per_atom": 0.17, "mean_states_per_eV_per_atom_in_ranges_from_the_fermi_level": {"−1.5 to 0 eV": 0.82, "−0.3 to 0 eV": 0.33, "0 to 0.3 eV": 0.12, "0 to 1.5 eV": 0.66}, "shares_at_the_fermi_level_percent": {"Np 5f": 45, "As 4p": 22, "Np 6d": 19, "Y 4d": 11, "the rest": 2}, "states_at_the_fermi_level_per_eV_per_atom_of_its_element": {"Y 4d": 0.075, "Np 6d": 0.13, "Np 5f": 0.31, "As 4s": 0.001, "As 4p": 0.076}}, "ground_state": {"method": "r²SCAN", "program": "our DFT code", "energy_above_hull_meV_per_atom": 15, "magnetic_order": "antiferromagnetic"}, "notes_on_the_results": {"notes": ["Part of Y 4d lies far down, among the s bands, which pull its lower mark down to −8.5 eV, and can pull its centre too, which comes out at −2.69 eV, so neither is given as a value.", "Part of Np 6d lies far down, among the s bands, which pull its lower mark down to −10.2 eV, and can pull its centre too, which comes out at −3.24 eV, so neither is given as a value.", "Within 1.5 eV of the Fermi level the density of states, per eV and atom and averaged over about 0.1 eV, is highest (2.60) at −0.65 eV. It stays above half of that from −0.78 to −0.48 eV. Within 1.5 eV of the Fermi level it is lowest (0.092) at −0.95 eV.", "The remaining notes are on the crystal's structure and ground state.", "In its magnetic order, a distortion strains the crystal by up to 0.5%, which is averaged out in the structure that is given.", "Spin–orbit coupling takes the ground state's density of states at the Fermi level from 0.17 to 0.34 per eV per atom."]}, "run_times": {"this_property": ["Our DFT code, r²SCAN single point with density of states (8 atoms, 225 k-points, 1,600-point k-mesh for the density of states, spin-polarised): 22 s on 16 vCPUs (AMD EPYC)."]}}